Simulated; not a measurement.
{"formula": "Y3Ga2Sn3", "space_group": "Cmcm", "property": "Mössbauer parameters", "of": {"nucleus": "119Sn"}, "method": {"name": "r²SCAN", "program": "dft", "known_error": "In our tests its isomer shifts missed 27 measured ones by 0.12 mm/s on average, and its splittings were typically a quarter off, and too large for tin(II)."}, "notes": ["The parameters are for atoms at rest. Velocities are for the γ ray of 23.87 keV. The splitting has the sign of eQVzz, for the excited level's tabulated quadrupole moment Q of −132 mb (Stone, IAEA, INDC(NDS)-0833, 2021). A site's number counts its element's sites in the structure's order.", "The isomer shift is against CaSnO₃ or SnO₂, from the density at the nucleus by a straight line that is fitted to the measured shifts of 27 sites. How well it ranks similar crystals hasn't been tested.", "Spin–orbit coupling is left out, which can move the gradients at and beside Sn. In our tests it moved some heavy elements' by next to nothing, and Bi's in Bi₂Se₃ by over half."], "structure": {"cell": {"a": 9.814, "b": 7.878, "c": 9.962}, "sites": [["Y", "4c", 0, 0.1395, 0.25], ["Y", "8e", 0.2999, 0, 0], ["Ga", "8f", 0, 0.1776, 0.541], ["Sn", "4c", 0, 0.5266, 0.25], ["Sn", "8g", 0.202, 0.7957, 0.25]], "relaxed_in": "r²SCAN", "starting_structure": "a guess, made by putting other elements into another crystal's structure, and relaxing or resizing it with learned potentials"}, "values": {"sites": {"Sn1": {"isomer_shift_mm_per_s": 2.07, "quadrupole_splitting_mm_per_s": 0.99, "Vzz_1e21_V_per_m2": -11.8, "asymmetry": 0.25, "Vzz_axis": "along c"}, "Sn2": {"isomer_shift_mm_per_s": 1.94, "quadrupole_splitting_mm_per_s": -0.63, "Vzz_1e21_V_per_m2": 7.13, "asymmetry": 0.6, "Vzz_axis": "towards a neighbouring Sn"}}, "mean_isomer_shift_mm_per_s": 1.99}, "ground_state": {"method": "r²SCAN", "program": "dft", "energy_above_hull_meV_per_atom": 43, "magnetic_order": "none"}, "notes_on_the_results": {"notes": ["By Löwdin's projections, Sn1's valence shell holds 1.34 s and 2.75 p electrons, of which the p orbital along the axis of Vzz holds 1.03 electrons, and the two across it 0.86 each on average; Sn2's valence shell holds 1.31 s and 2.85 p electrons, of which the p orbital along the axis of Vzz holds 0.86 electrons, and the two across it 1.00 each on average. These counts move charge from anions to cations, so they compare only between sites with like neighbours, and to about 0.03 electron. In our tests an imbalance of under 0.2 electron followed the gradient poorly. In a few test crystals an s electron was worth about +3.6 mm/s of shift, and a p electron −0.4."]}, "run_times": {"this_property": ["r²SCAN single point with electric field gradients, 2 runs (16 atoms): 13 s (240 k-points) and 23 s (500 k-points) on 16 vCPUs (AMD EPYC).", "r²SCAN single point (16 atoms, 240 k-points): 24 s on 16 vCPUs (AMD EPYC).", "Together these used 16 vCPU-minutes."]}}